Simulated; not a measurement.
{"formula": "Ta6Ga5", "space_group": "P6_3/mmc", "property": "orbital make-up of the electronic states", "method": {"name": "r²SCAN, with Löwdin's projections of the states", "program": "our DFT code", "known_error": "In our tests on 61 crystals, our DFT code and VASP agreed within 0.05 eV on a centre and 1 point on a share nine times in ten, but another choice of orbitals often changes a share by 10 to 60% of itself, and typically moves a centre by 0.1 eV, or by 0.3 for an early metal's d and 0.7 for a metal's p."}, "notes": ["Our DFT code projects the states on free atoms' orbitals, made orthogonal by Löwdin's method, and our own script averages over energy, so counts and shares are approximate.", "A shell's centre is the mean energy of the middle 80% of its filled states, over all its element's atoms, and its marks are the means around their 10% and 90% points. Its count includes its share of the bonds, so a formally empty shell has one too.", "Energies are from the Fermi level, and states are counted down to −17 eV. A shell may have gaps between its marks, so its centre is a mean and needn't be a level. Weight in a distant band can pull a mark far out, and the centre too.", "Densities of states are of both spins, and are converged to about 5%, except beside narrow peaks and in dips. Those at the Fermi level are averaged over about 0.1 eV, so beside a steep edge they take in its tail.", "The rest of the states lies in shells that aren't named, such as most elements' outer s, or in no orbital, as between the atoms. Most metals' empty p shells aren't projected on, so their neighbours' counts and shares take in part of that weight.", "These states are calculated without spin–orbit coupling, which would split Ta 5d."], "values": {"filled_shells": {"Ta 5d": {"electrons_per_atom": 4.0, "centre_eV": -2.21, "lower_mark_eV": -5.6, "upper_mark_eV": -0.6}, "Ga 4s": {"electrons_per_atom": 1.1, "centre_eV": -6.9, "lower_mark_eV": -9.2, "upper_mark_eV": -3.2}, "Ga 4p": {"electrons_per_atom": 2.3, "centre_eV": -3.07, "lower_mark_eV": -7.1, "upper_mark_eV": -0.9}}, "states_at_the_fermi_level_per_eV_per_atom": 0.46, "mean_states_per_eV_per_atom_in_ranges_from_the_fermi_level": {"−1.5 to 0 eV": 0.7, "−0.3 to 0 eV": 0.48, "0 to 0.3 eV": 0.27, "0 to 1.5 eV": 0.39}, "shares_at_the_fermi_level_percent": {"Ta 5d": 75, "Ga 4p": 20, "Ga 4s": 1, "the rest": 3}, "states_at_the_fermi_level_per_eV_per_atom_of_its_element": {"Ta 5d": 0.64, "Ga 4s": 0.013, "Ga 4p": 0.2}}, "structure": {"cell": {"a": 8.882, "c": 5.442}, "sites": [["Ta", "6g", 0.5, 0, 0], ["Ta", "6h", 0.1527, 0.3054, 0.25], ["Ga", "2a", 0, 0, 0], ["Ga", "2c", "1/3", "2/3", 0.25], ["Ga", "6h", 0.7944, 0.5888, 0.25]], "relaxed_in": "r²SCAN", "starting_structure": "a calculated one from the Materials Project"}, "ground_state": {"method": "r²SCAN", "program": "our DFT code", "energy_above_hull_meV_per_atom": 82, "magnetic_order": "none"}, "notes_on_the_results": {"notes": ["Within 1.5 eV of the Fermi level the density of states, per eV and atom and averaged over about 0.1 eV, is highest (0.98) at −1.00 eV. Within 1.5 eV of the Fermi level it is lowest (0.21) at +0.25 eV."]}, "run_times": {"this_property": ["Our DFT code, r²SCAN single point with density of states (22 atoms, 175 k-points, 972-point k-mesh for the density of states): 2.1 min on 16 vCPUs (Intel Xeon)."]}}